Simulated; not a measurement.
{"formula": "Na2PTe3", "space_group": "C2/m", "property": "electric field gradients and quadrupole couplings", "method": {"name": "r²SCAN+rVV10", "program": "dft", "known_error": "In our tests on 74 crystals, 83 quadrupole couplings of various elements lay typically 10% from the measured ones, and within 25% four times in five, though small ones can be far off."}, "notes": ["The gradients are for atoms at rest. Vzz is the tensor's principal value of largest size. A coupling is the size of eQVzz/h, for the isotope's tabulated quadrupole moment Q (Stone, IAEA, INDC(NDS)-0833, 2021). A site's number counts its element's sites in the structure's order.", "Spin–orbit coupling is left out, which can move the gradients at and beside Te. In our tests it moved some heavy elements' by next to nothing, and Bi's in Bi₂Se₃ by over half.", "The remaining notes are on the crystal's structure and ground state.", "Without spin–orbit coupling, a narrow gap in r²SCAN+rVV10 of a compound of Sb, Te, Hg or Tl can be too wide as well as too narrow."], "caution": "Some of these results are doubtful; see the notes after them.", "values": {"sites": {"Na1": {"Vzz_1e21_V_per_m2": -0.065, "asymmetry": 0.95, "Vzz_axis": "at 30° to its shortest bond (to Te)", "isotope": "23Na", "quadrupole_coupling_size_MHz": 0.164, "highest_NQR_line_MHz": 0.094}, "Na2": {"Vzz_1e21_V_per_m2": -0.65, "asymmetry": 0.11, "Vzz_axis": "towards a neighbouring Te", "isotope": "23Na", "quadrupole_coupling_size_MHz": 1.64, "highest_NQR_line_MHz": 0.819}, "P": {"Vzz_1e21_V_per_m2": 1.42, "asymmetry": 0.31}, "Te1": {"Vzz_1e21_V_per_m2": 84.5, "asymmetry": 0.08}, "Te2": {"Vzz_1e21_V_per_m2": 82.9, "asymmetry": 0.12}}}, "structure": {"cell": {"a": 7.566, "b": 12.683, "c": 8.242, "beta": 105.42}, "sites": [["Na", "4g", 0, 0.1603, 0], ["Na", "4h", 0, 0.3251, 0.5], ["P", "4i", 0.4542, 0, 0.8534], ["Te", "4i", 0.2701, 0, 0.2485], ["Te", "8j", 0.2252, 0.3402, 0.2274]], "relaxed_in": "r²SCAN+rVV10", "starting_structure": "a guess, made by putting other elements into another crystal's structure, and relaxing or resizing it with learned potentials"}, "ground_state": {"method": "r²SCAN+rVV10", "program": "dft", "energy_above_hull_meV_per_atom": 46, "magnetic_order": "none"}, "notes_on_the_results": {"notes": ["Where the asymmetry is near 1, Vzz's sign and axis say little.", "The remaining notes are on the crystal's structure and ground state.", "Another structure of this formula, one built by analogy with a form of Na₂PSe₃, in space group Cmce, lies 16 meV per atom below the crystal."]}, "run_times": {"this_property": ["r²SCAN+rVV10 single point with electric field gradients (12 atoms, 5×5×5 k-mesh): 14 s on 16 vCPUs (Intel Xeon)."]}}